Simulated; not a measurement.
{"formula": "La2Zn4AlGe3", "space_group": "P-4m2", "property": "electric field gradients and quadrupole couplings", "method": {"name": "r²SCAN", "program": "dft", "known_error": "In our tests on 74 crystals, 83 quadrupole couplings of various elements lay typically 10% from the measured ones, and within 25% four times in five, though small ones can be far off."}, "notes": ["The gradients are for atoms at rest. Vzz is the tensor's principal value of largest size. A coupling is the size of eQVzz/h, for the isotope's tabulated quadrupole moment Q (Stone, IAEA, INDC(NDS)-0833, 2021). A site's number counts its element's sites in the structure's order."], "caution": "Some of these results are doubtful; see the notes after them.", "values": {"sites": {"La": {"Vzz_1e21_V_per_m2": 4.94, "asymmetry": 0.7, "isotope": "139La", "quadrupole_coupling_size_MHz": 24.6, "highest_NQR_line_MHz": 4.99}, "Zn1": {"Vzz_1e21_V_per_m2": -2.46, "asymmetry": 0.0, "isotope": "67Zn", "quadrupole_coupling_size_MHz": 7.26, "highest_NQR_line_MHz": 2.18}, "Zn2": {"Vzz_1e21_V_per_m2": -2.49, "asymmetry": 0.0, "isotope": "67Zn", "quadrupole_coupling_size_MHz": 7.33, "highest_NQR_line_MHz": 2.2}, "Zn3": {"Vzz_1e21_V_per_m2": -2.55, "asymmetry": 0.79, "isotope": "67Zn", "quadrupole_coupling_size_MHz": 7.52, "highest_NQR_line_MHz": 2.06}, "Al": {"Vzz_1e21_V_per_m2": -3.11, "asymmetry": 0.0, "Vzz_axis": "along c", "isotope": "27Al", "quadrupole_coupling_size_MHz": 11.0, "highest_NQR_line_MHz": 3.31}, "Ge1": {"Vzz_1e21_V_per_m2": -9.57, "asymmetry": 0.0, "isotope": "73Ge", "quadrupole_coupling_size_MHz": 45.3, "highest_NQR_line_MHz": 7.56}, "Ge2": {"Vzz_1e21_V_per_m2": 2.76, "asymmetry": 0.06, "isotope": "73Ge", "quadrupole_coupling_size_MHz": 13.1, "highest_NQR_line_MHz": 2.18}}}, "structure": {"cell": {"a": 4.346, "c": 10.43}, "sites": [["La", "2g", 0, 0.5, 0.2507], ["Zn", "1a", 0, 0, 0], ["Zn", "1b", 0.5, 0.5, 0], ["Zn", "2g", 0, 0.5, 0.6308], ["Al", "1c", 0.5, 0.5, 0.5], ["Ge", "1d", 0, 0, 0.5], ["Ge", "2g", 0, 0.5, 0.8666]], "relaxed_in": "r²SCAN", "starting_structure": "a calculated one from the Alexandria database"}, "ground_state": {"method": "r²SCAN", "program": "dft", "energy_above_hull_meV_per_atom": 36, "magnetic_order": "none"}, "notes_on_the_results": {"notes": ["By Löwdin's projections, Al's p orbital along the axis of Vzz holds 1.06 electrons, and the two across it 0.77 each on average. These counts move charge from anions to cations, so they compare only between sites with like neighbours, and to about 0.03 electron. In our tests such counts followed large changes of a gradient, but not always those of about 10%.", "At La, Zn1, Zn2, Zn3, Ge1 and Ge2, a coarser mesh of k-points may change the gradient by up to a quarter, or by 0.04 × 10²¹ V/m² where it is small."]}, "run_times": {"this_property": ["r²SCAN single point with electric field gradients, 2 runs (10 atoms): 17 s (968 k-points) and 26 s (1,960 k-points) on 16 vCPUs (AMD EPYC).", "r²SCAN single point (10 atoms, 432 k-points): 41 s on 4 vCPUs (AMD EPYC).", "Together these used 14 vCPU-minutes."]}}